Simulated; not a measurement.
{"formula": "Lu0.25Bi0.75VO4", "space_group": "I4_1/a", "property": "random alloy", "of": {"alloy": "Lu1-xBixVO4", "x": 0.75}, "method": {"name": "r²SCAN on a special quasirandom cell of 120 atoms, at 0 K and without the entropy of mixing; the gap is HSE06's without spin–orbit coupling, self-consistent on one k-point, plus what a dense mesh adds in the end members, and with degenerate band edges averaged", "program": "The DFT code, and icet 4.0 for the arrangement", "known_error": "In our tests on 25 oxides of early transition metals to which it gave 2 to 4 eV, HSE06 missed the measured gap, mostly an edge of absorption, by 0.4 eV on average, and was usually too wide."}, "notes": ["In our tests two codes' mixing energies differed by up to 1.3 meV per atom, which here would be 0.04 eV in the interaction parameter.", "The distances are means over each shared site's 8 nearest atoms.", "The formation energy is relative to rhombohedral Bi, hcp Lu (ferromagnetic in r²SCAN, unlike the real metal; the moments lower that metal by about 25 meV per Lu atom), bcc V and O₂ molecules.", "Coordinates of k are in the reciprocal axes of the conventional cell."], "caution": "Some of these results are doubtful; see the notes after them.", "values": {"band_gap_eV": 3.44, "band_gap_with_spin_orbit_eV": 3.3, "gap_type": null, "bowing_at_this_x_eV": null, "end_members_gaps_in_this_structure_eV": {"LuVO4": 4.18, "BiVO4": 3.29}, "mixing_energy_meV_per_atom": 4.7, "interaction_parameter_eV_per_shared_site": 0.15, "formation_energy_eV_per_atom": -2.389, "density_g_per_cm3": 7.07, "volume_Å3_per_atom": 12.35, "volume_above_vegards_law_percent": 0.1, "mean_nearest_neighbour_distances_Å": {"Lu–O": 2.35, "Bi–O": 2.44}}, "structure": {"origin_choice": 2, "cell": {"a": 5.084, "c": 11.469}, "sites": [[{"Lu": 0.25, "Bi": 0.75}, "4a", 0, 0.25, 0.125], ["V", "4b", 0, 0.25, 0.625], ["O", "16f", 0.1419, 0.0005, 0.2957]], "relaxed_in": "r²SCAN", "starting_structure": "one between the relaxed LuVO4 and BiVO4, both begun in the structure of LuVO4, which is a calculated one from the Materials Project"}, "ground_state": {"method": "r²SCAN", "program": "dft", "energy_above_hull_meV_per_atom": 10}, "notes_on_the_results": {"notes": ["The valence top has only 50% of its weight near k = (0.09, 0.5, 0), unlike an end member's, so the gap counts as neither direct nor indirect. It may be narrower in a larger cell.", "The gap with spin–orbit coupling is HSE06's, less the 0.14 eV that the coupling takes from r²SCAN's gap in this cell.", "The bowing has no value, since a band edge is unlike the end members'. Taken as they stand, the gaps would give 1.96 eV.", "That figure is of the gap near k = (0.09, 0.5, 0), which is 5.03 eV in LuVO4 and 3.41 in BiVO4.", "Among measured and predicted phases the hull is of BiVO4 (I4_1/a) and LuVO4 (I4_1/amd), and lies 5 meV per atom below the end members in this structure, from which the mixing energy is taken.", "The structure is the supercell's average, in LuVO4's symmetry, and the atoms lie up to 0.13 Å from its sites. A learned potential took the relaxation's first steps, and DFT finished it."]}, "run_times": {"this_property": ["r²SCAN single point, 2 runs (12 atoms): 8 s (288 k-points) and 9 s (75 k-points, spin-polarised) on 4 vCPUs.", "r²SCAN relaxation (12 atoms, 75 k-points, 6 steps): 7 s on 4 vCPUs (AMD EPYC).", "r²SCAN single point with band energies, 2 runs (12 atoms, 75 k-points): 4 s (bands at 3 k-points) and 7 s (bands at 80 k-points) on 4 vCPUs (AMD EPYC).", "The learned potential PET-OMat, first guess at the structure, which DFT may not use (12 atoms): 9 s on 4 vCPUs (Intel Xeon).", "r²SCAN single point, 5 runs (12 atoms): from 9 s (75 k-points, spin-polarised) to 12 s (256 k-points) on 4 vCPUs (Intel Xeon), summing to 52 s.", "r²SCAN relaxation, 3 runs (12 atoms): from 7 s (36 k-points, 2 steps) to 13 s (75 k-points, 7 steps) on 4 vCPUs (Intel Xeon), summing to 31 s.", "r²SCAN relaxation (120 atoms, 2×2×2 k-mesh, 5 steps): 3.3 min on 16 vCPUs (Intel Xeon).", "r²SCAN single point with band energies, 5 runs (12 atoms): from 5 s (10 k-points, bands at 5 k-points) to 12 s (75 k-points, bands at 60 k-points) on 4 vCPUs (Intel Xeon), summing to 45 s.", "r²SCAN single point with band energies (120 atoms, 1 k-point, bands at 15 k-points): 4.0 min on 16 vCPUs (Intel Xeon).", "The learned potential PET-MAD, relaxations of the shaken end members, with the choice of their supercell (120 atoms): 59 s on 4 vCPUs (AMD EPYC).", "HSE06 single point with band energies, 4 runs (12 atoms, bands at 5 k-points): from 19 s (75 k-points) to 29 s (10 k-points) on 16 vCPUs (Intel Xeon), summing to 1.7 min.", "icet and the learned potential PET-MAD, search for a special quasirandom structure, and its relaxation to start DFT from (120 atoms): 60 s on 4 vCPUs (Intel Xeon).", "r²SCAN+SOC single point with band energies, 2 runs (12 atoms, 10 k-points, bands at 5 k-points): 12 to 14 s each on 4 vCPUs (Intel Xeon).", "r²SCAN+SOC single point with band energies (120 atoms, 1 k-point, bands at 1 k-point): 1.8 min on 16 vCPUs (Intel Xeon).", "HSE06 single point with unfolded bands (120 atoms, 1 k-point, bands at 5 k-points): 94 min on 16 vCPUs (Intel Xeon).", "Together these used 28 vCPU-hours.", "Its runs, timed or not, include those on its pure end members."]}}